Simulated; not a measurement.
{"formula": "RbAlF4", "space_group": "Pmmn", "property": "Bader charges", "method": {"name": "r²SCAN, with Bader's analysis of the density", "program": "our DFT code", "known_error": "In our tests on over 100 crystals, our DFT code's and VASP's mean charges of an element differed by 0.01 e in the median, and by about 0.3 e at most, in perchlorates, where our DFT code's match a calculation with all the electrons."}, "notes": ["A Bader charge is not an oxidation state: in a salt it's usually smaller, and in an alloy it also counts how the atoms share the space.", "Our own script averages the atoms' charges, and gives any maximum of the density on a bond between two like atoms of a non-metal or metalloid to those atoms.", "The remaining notes are on the crystal's structure and ground state.", "The gap of a halide in r²SCAN is typically 25 to 35% too narrow, by our tests."], "values": {"mean_charges_e": {"Rb": 0.92, "Al": 2.65, "F": -0.89}, "mean_basin_volumes_Å3": {"Rb": 23.7, "Al": 3.0, "F": 13.8}}, "structure": {"origin_choice": 2, "cell": {"a": 7.226, "b": 7.237, "c": 6.257}, "sites": [["Rb", "2a", 0.25, 0.25, 0.4868], ["Rb", "2b", 0.25, 0.75, 0.4623], ["Al", "4c", 0, 0, 0], ["F", "4e", 0.25, 0.0404, 0.032], ["F", "4f", 0.5391, 0.25, -0.0232], ["F", "8g", 0.0239, -0.0125, 0.7205]], "relaxed_in": "r²SCAN", "starting_structure": "a measured one from the Crystallography Open Database"}, "ground_state": {"method": "r²SCAN", "program": "our DFT code", "energy_above_hull_meV_per_atom": 0, "magnetic_order": "none"}, "run_times": {"this_property": ["Our DFT code, r²SCAN single point with Bader charges (24 atoms, 120 k-points): 21 s on 4 vCPUs (AMD EPYC)."]}}